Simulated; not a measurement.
{"formula": "Mn3Ga2Cl8", "space_group": "C2/m", "property": "relaxed structure and formation energy", "method": {"name": "r²SCAN+U+rVV10 (U = 1.7 eV on Mn)", "program": "dft", "known_error": "On oxides and halides with a U in our tests, it missed measured formation enthalpies by 0.03 eV per atom and volumes by 2% on average. Its competing phases and elements may have used any of our builds. Put on one zero, their energies agreed within 0.13 meV per atom in nine of ten, but about one magnetic run in fifty ended in another state."}, "notes": ["A learned potential took the relaxation's first steps, and DFT finished it. No distortion of lower symmetry was looked for, except any that an order of spins or orbitals brings, so the crystal may be unstable against one.", "The hull is built from a list of measured and predicted phases of these elements, in the same method. Most of those were relaxed by a learned potential and then loosely by DFT, which in a few left the potential's cell as it was.", "The energies of the metals with a U, and of O₂, F₂ and Cl₂, each have a shift that is fitted to measured formation enthalpies.", "A label such as Mn1 counts that element's sites, in the structure's order.", "The formation energy is relative to Mn's fitted energy, α-Ga and Cl₂'s fitted energy.", "Our list of phases has no other structure of this formula, so none was compared.", "Its gap is called direct or indirect in the zone of the magnetic cell, which is twice as large as the crystal's primitive cell and folds its bands.", "In our tests on five chlorides and bromides, the gap in r²SCAN with a U was up to 1.5 eV too narrow.", "r²SCAN+U+rVV10 can choose the wrong magnetic order, or give one to a crystal that really has none."], "structure": {"cell": {"a": 14.701, "b": 7.418, "c": 6.454, "beta": 107.88}, "sites": [["Mn", "2a", 0, 0, 0], ["Mn", "4h", 0, 0.2584, 0.5], ["Ga", "4i", 0.2812, 0, 0.8452], ["Cl", "4i", 0.0995, 0, 0.401], ["Cl", "4i", 0.3914, 0, 0.5591], ["Cl", "8j", 0.0998, 0.2392, 0.8963]], "relaxed_in": "r²SCAN+U+rVV10 (U = 1.7 eV on Mn)", "before_relaxation": {"source": "a calculated one from the Alexandria database", "space_group": "C2/m", "cell": {"a": 14.821, "b": 7.567, "c": 6.516, "beta": 108.28}, "sites": [["Mn", "2a", 0, 0, 0], ["Mn", "4h", 0, 0.2577, 0.5], ["Ga", "4i", 0.2826, 0, 0.8445], ["Cl", "4i", 0.0982, 0, 0.4011], ["Cl", "4i", 0.3946, 0, 0.5572], ["Cl", "8j", 0.1, 0.2321, 0.8943]]}}, "values": {"formation_energy_eV_per_atom": -1.327, "energy_above_hull_meV_per_atom": 78, "band_gap_eV": 3.72, "gap_is_direct": false, "least_direct_gap_eV": 3.81, "density_g_per_cm3": 2.92, "volume_Å3_per_atom": 25.76, "magnetic_order": "antiferromagnetic", "kind_of_order_is_decided_in_this_method": true, "net_moment_μB_per_formula_unit": 0.0, "dimensions_of_bonding": 2, "is_polar": false, "nearest_neighbours_Å": {"Mn–Cl": 2.51, "Ga–Cl": 2.79}, "neighbours": {"Mn1": "6 Cl (4 at 2.52 and 2 at 2.55 Å) [MnCl₆ octahedron, angles 86 to 94°]", "Mn2": "6 Cl (2 at 2.51, 2 at 2.53 and 2 at 2.61 Å) [MnCl₆ octahedron, angles 85 to 95°]", "Ga": "6 Cl (3 at 2.79 to 2.81 and 3 at 3.26 to 3.30 Å)", "Cl1": "3 Mn (1 at 2.55 and 2 at 2.61 Å) and 1 Ga at 3.26 Å", "Cl2": "2 Mn at 2.51 Å (91° apart) and 1 Ga at 2.81 Å", "Cl3": "2 Mn at 2.52 and 2.53 Å (96° apart) and 2 Ga at 2.79 and 3.30 Å"}, "shortest_distances_of_other_pairs_Å": {"Mn–Mn": 3.58}, "lowest_mixture_of_other_formulas": [{"formula": "MnCl2", "space_group": "R-3m", "share_of_atoms": 0.692, "formation_energy_eV_per_atom": -1.635, "structure_is_from": "the Materials Project"}, {"formula": "GaCl2", "space_group": "C2/m", "share_of_atoms": 0.231, "formation_energy_eV_per_atom": -1.184, "structure_is_by_analogy": true}, {"formula": "Ga", "share_of_atoms": 0.077}], "energy_above_that_mixture_meV_per_atom": 78}, "notes_on_the_results": {"notes": ["Through its 6 Cl, Mn1 shares edges with 4 Mn and 2 Ga, and corners with 6 Ga. Through its 6 Cl, Mn2 shares edges with 4 Mn and 2 Ga, and corners with 4 Ga. Through its 6 Cl, Ga shares edges with 3 Mn and 2 Ga, and corners with 7 Mn.", "The strongest bonds, judged by their lengths, form layers, and the shortest contact between those is Ga–Cl at 3.26 Å.", "The GaCl₂ in the mixture lies 30 meV per atom below a measured form, which is in space group Pnna (COD 2107309).", "Occupations of the d shells' natural orbitals, out of 1 for each spin, with U = 1.7 eV on Mn: Mn1, majority 1.00 × 3, 0.99 × 2 and minority 0.10, 0.09, 0.03, 0.02 × 2; Mn2, majority 1.00 × 3, 0.99 × 2 and minority 0.10, 0.09, 0.03, 0.02 × 2."]}, "run_times": {"relaxation_and_ground_state": ["The learned potential PET-OMat, first guess at the structure, which DFT may not use (13 atoms): 15 s on 4 vCPUs (Intel Xeon).", "r²SCAN+U+rVV10 single point, 8 runs (13 atoms, spin-polarised): from 13 s (24 k-points, light settings) to 23 s (30 k-points) on 4 vCPUs (Intel Xeon), summing to 2.1 min.", "r²SCAN+U+rVV10 single point, 10 runs (26 atoms, spin-polarised, light settings): from 4 s (12 k-points) to 11 s (15 k-points) on 16 vCPUs, summing to 77 s.", "r²SCAN+U+rVV10 relaxation, 5 runs (spin-polarised): from 12 s (13 atoms, 30 k-points, 8 steps) to 75 s (26 atoms, 108 k-points, 4 steps) on 16 vCPUs (Intel Xeon), summing to 2.8 min.", "r²SCAN+U+rVV10 single point with band energies, 2 runs (26 atoms, 108 k-points, spin-polarised): 41 s (bands at 89 k-points) and 1.8 min (bands at 53 k-points) on 16 vCPUs.", "Together these used 1.9 vCPU-hours."]}}